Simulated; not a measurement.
{"formula": "Hf3ZrO8", "space_group": "P1", "property": "point defect", "of": {"defect": "N on O's site", "site": ["O", "1a", 0.8076, 0.7491, 0.7367]}, "method": {"name": "HSE06 supercell at one k-point, with the atoms held where r²SCAN left them after a search in PBEsol, and corrected for its size", "program": "VASP 6.6.1, with our DFT code for the band gap and the permittivities, and pydefect 0.10.1 for the correction", "known_error": "Only two deep acceptors' levels were checked, which were 0.06 and 0.13 eV deeper than measured."}, "notes": ["Only the nearest neighbours are listed, so longer bonds may be left out.", "The remaining notes are on the crystal's structure and ground state.", "The gap in r²SCAN is typically 20 to 30% too narrow, by our tests."], "caution": "Some of these results are doubtful; see the notes after them.", "structure": {"cell": {"a": 5.041, "b": 5.069, "c": 5.256, "alpha": 90.09, "beta": 90.01, "gamma": 90.15}, "sites": [["Hf", "1a", 0, 0, 0], ["Hf", "1a", 0, 0.5007, 0.4353], ["Hf", "1a", 0.5346, 0.5004, 0.9356], ["Zr", "1a", 0.5329, 0.0008, 0.4989], ["O", "1a", 0.1954, 0.1417, 0.3358], ["O", "1a", 0.2008, 0.6429, 0.1035], ["O", "1a", 0.3369, 0.1406, 0.8374], ["O", "1a", 0.3373, 0.6371, 0.6027], ["O", "1a", 0.7301, 0.2514, 0.1981], ["O", "1a", 0.7312, 0.7498, 0.2353], ["O", "1a", 0.8069, 0.2504, 0.7001], ["O", "1a", 0.8076, 0.7491, 0.7367]], "relaxed_in": "r²SCAN", "starting_structure": "an ordered model of a disordered alloy, made by putting other elements into a structure from the Materials Project or the Crystallography Open Database and relaxing it with the learned potential PET-OMat"}, "values": {"host_band_gap_eV": 5.78, "stable_charges": null, "transition_levels": [{"charges": "+3/+2", "above_valence_band_eV": 1.2, "below_conduction_band_eV": 4.58}, {"charges": "+2/-1", "above_valence_band_eV": null, "below_conduction_band_eV": null}]}, "ground_state": {"method": "r²SCAN", "program": "our DFT code", "energy_above_hull_meV_per_atom": 20, "magnetic_order": "none"}, "repeats": [{"of": "the study of a defect in HSE06", "report": ["Where the record gives no value, any figure that this repeat has for it isn't a value either.", "Our DFT code repeated one HSE06 run for each charge that counts, on the structure that was picked from VASP's runs, with its own PAW files. Counting from the valence-band top, it has (+3/+2) at 1.31 eV (1.20 eV); (+2/−1) at 1.68 eV (1.67 eV). VASP's values are in brackets. The gap, the step from the supercell's k-point to the true valence-band top and the permittivity weren't repeated. Our DFT code's orbitals weren't examined, so VASP's runs decide which states count.", "The repeat doesn't remove any doubt that the notes give."], "run_times": {"this_calculation": ["Our DFT code, HSE06 single point, 6 runs (96 atoms, 1 k-point): from 79 s (charged cell) to 4.1 min (spin-polarised) on 16 vCPUs (AMD EPYC), summing to 13 min.", "pydefect, finite-size charge corrections, 4 runs: 2 to 3 s each on 4 vCPUs (AMD EPYC), summing to 9 s.", "Our DFT code, r²SCAN single point with band energies (12 atoms, 128 k-points, bands at 26 k-points): 20 s on 4 vCPUs (AMD EPYC).", "Together these used 3.5 vCPU-hours."]}}], "notes_on_the_results": {"notes": ["Charges from +3 to −1 were calculated, in a supercell of 96 atoms whose images lie 10.5 Å apart. There, at one mean-value k-point, away from Γ, VASP relaxed 15 defect structures with PBEsol, and then, with r²SCAN, the best at each charge that the defect held. A relaxation stops, often at its first step in the second functional, once it is predicted to gain under 4 meV more in the first or 8 meV in the second, and that gain is counted. One that runs out of steps may have up to 50 meV left. The size correction (after Kumagai and Oba) uses a static permittivity of 20 to 25 by axis. Of three sites it is on the one that is lowest at a charge of −1, by 0.00 and 0.35 eV in PBEsol. Its other charges were started only there, and on another site its levels may differ. Of the eight sites that O has, only three were calculated.", "VASP then ran HSE06 on five of the defect's structures and on the perfect cell, with the atoms held. Those are the states that were stable in r²SCAN or might become so, and the hybrid hasn't tested any other charge. The valence-band top is the perfect cell's highest level, moved by r²SCAN's step from its k-point to the true top, and the gap of 5.8 eV is HSE06's by our DFT code. These values leave out spin–orbit coupling, which narrows the ground state's gap by 0.03 eV.", "The study in r²SCAN has these doubts. The closed shell at a charge of +1 came out unstable beside a stable open one, from whose structure it wasn't started. So a lower form or spin of it may have been missed, and its energy and levels aren't settled. The hybrid ran only on its structures, so a level beside a charge of +1 isn't settled here either.", "As the Fermi level rises through the gap, the defect's charge seems to go from +3 to +2, then −1. (+3/+2) lies 1.20 eV above the valence-band top and 4.58 eV below the conduction-band bottom. (+2/−1) isn't settled, and came out 1.67 eV above the valence-band top and 4.11 eV below the conduction-band bottom. It takes more than one electron at once, but there the charge +1 lies 0.07 eV higher and 0 lies 0.10 eV higher, so near that a negative U isn't shown.", "Counting from the valence-band top, the study from r²SCAN's energies, in the same gap, has (+3/+2) at 1.02 eV; (+2/0) at 1.58 eV; (0/−1) at 1.63 eV. Not all of that study's levels are settled.", "At a charge of −1, it has 3 Hf at 2.07 to 2.17 Å, 1 Zr at 2.17 Å and 3 O at 2.58 to 2.61 Å, where O had 3 Hf at 2.11 to 2.24 Å, 1 Zr at 2.26 Å and 3 O at 2.54 Å. At a charge of +2, with one unpaired electron and 62% of the atoms' spin on one N, it has 2 O at 1.40 to 2.52 Å and 2 Hf at 2.23 Å, where O had 3 Hf at 2.11 to 2.24 Å, 1 Zr at 2.26 Å and 3 O at 2.54 Å, and lies 0.5 Å off the site. At a charge of +3, it has 2 O at 1.46 Å and 2 Hf at 2.30 Å, where O had 3 Hf at 2.11 to 2.24 Å, 1 Zr at 2.26 Å and 3 O at 2.54 Å, and lies 1.1 Å off the site.", "HSE06 often makes so wide a gap too narrow, by a few tenths of an eV or, in the widest, by over 2 eV, so levels may lie further from one edge or both than is given, and one just inside the true gap may be missed."]}, "run_times": {"this_property": ["Our DFT code, r²SCAN single point (12 atoms, 90 k-points): 11 s on 4 vCPUs (AMD EPYC).", "Our DFT code, HSE06 single point with band energies (12 atoms, 36 k-points, bands at 2 k-points): 37 s on 16 vCPUs (AMD EPYC).", "Our DFT code, r²SCAN single point with band energies (12 atoms, 128 k-points, bands at 4 k-points): 13 s on 4 vCPUs (AMD EPYC).", "Our DFT code, r²SCAN DFPT Γ-point phonons, permittivity and Born charges with their ground state (12 atoms, 90 k-points, 90-point k-mesh for the density and further k-points of its own for the field's response): 76 s on 16 vCPUs (Intel Xeon).", "pydefect, finite-size charge corrections, 20 runs: 2 to 3 s each on 4 vCPUs (AMD EPYC), summing to 52 s.", "Its runs, timed or not, include those on the perfect crystal, and the semilocal search for the defect's structures."]}}